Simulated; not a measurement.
{"formula": "SbSeF", "space_group": "P3m1", "property": "band gap", "method": {"name": "HSE06, without phonons or spin–orbit coupling, but for the values that name the coupling", "program": "dft", "known_error": "In our tests on 150 semiconductors to which it gave 1 to 4 eV, HSE06 missed the measured gap by 0.3 eV on average, and was up to about 1 eV too narrow in ionic ones."}, "notes": ["The change that spin–orbit coupling makes to the gap is from HSE06 made self-consistent with it.", "In our tests on 16 gaps under 4 eV, HSE06 with the coupling was 0.2 eV narrower than measured on average, and it can be 1 eV narrower in an ionic crystal."], "values": {"band_gap_eV": 1.21, "gap_type": "direct", "valence_top_at": "A", "conduction_bottom_at": "A", "least_direct_gap_eV": 1.21, "band_gap_with_spin_orbit_eV": 1.08, "gap_type_with_spin_orbit": "indirect", "least_direct_gap_with_spin_orbit_eV": 1.11}, "structure": {"cell": {"a": 3.95, "c": 4.698}, "sites": [["Sb", "1a", 0, 0, 0], ["Se", "1b", "1/3", "2/3", 0.3323], ["F", "1c", "2/3", "1/3", 0.8361]], "relaxed_in": "r²SCAN+rVV10", "starting_structure": "a calculated one from the Alexandria database"}, "ground_state": {"method": "r²SCAN+rVV10", "program": "dft", "energy_above_hull_meV_per_atom": 105, "band_gap_eV": 0.91, "band_gap_with_spin_orbit_eV": 0.8, "magnetic_order": "none"}, "run_times": {"this_property": ["HSE06 single point with band energies, 2 runs (3 atoms): 8 s (72 k-points, bands at 3 k-points) and 17 s (288 k-points, bands at 2 k-points) on 16 vCPUs (AMD EPYC).", "HSE06+SOC single point with band energies (3 atoms, 72 k-points, bands at 3 k-points): 33 s on 16 vCPUs (AMD EPYC).", "Together these used 15 vCPU-minutes."]}}